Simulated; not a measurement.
{"formula": "NaBa2TcN4", "space_group": "Pmmn", "property": "Bader charges", "method": {"name": "r²SCAN, with Bader's analysis of the density", "program": "our DFT code", "known_error": "In our tests on over 100 crystals, our DFT code's and VASP's mean charges of an element differed by 0.01 e in the median, and by about 0.3 e at most, in perchlorates, where our DFT code's match a calculation with all the electrons."}, "notes": ["A Bader charge is not an oxidation state: in a salt it's usually smaller, and in an alloy it also counts how the atoms share the space.", "Our own script averages the atoms' charges, and gives any maximum of the density on a bond between two like atoms of a non-metal or metalloid to those atoms.", "The remaining notes are on the crystal's structure and ground state.", "The gap in r²SCAN is typically 20 to 30% too narrow, by our tests."], "structure": {"origin_choice": 2, "cell": {"a": 6.006, "b": 7.851, "c": 6.39}, "sites": [["Na", "2a", 0.25, 0.25, 0.2387], ["Ba", "4e", 0.25, 0.0019, 0.7726], ["Tc", "2b", 0.25, 0.75, 0.2087], ["N", "4e", 0.25, 0.5556, 0.3588], ["N", "4f", 0.5102, 0.25, 0.9631]], "relaxed_in": "r²SCAN", "starting_structure": "a calculated one from the Alexandria database"}, "values": {"mean_charges_e": {"Na": 0.85, "Ba": 1.45, "Tc": 1.9, "N": -1.41}, "mean_basin_volumes_Å3": {"Na": 9.8, "Ba": 26.5, "Tc": 12.4, "N": 18.9}}, "ground_state": {"method": "r²SCAN", "program": "our DFT code", "energy_above_hull_meV_per_atom": 0, "magnetic_order": "none"}, "run_times": {"this_property": ["Our DFT code, r²SCAN single point with Bader charges (16 atoms, 120 k-points): 48 s on 4 vCPUs (Intel Xeon)."]}}